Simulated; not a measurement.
{"formula": "Cu3AsS4", "space_group": "I-42m", "property": "point defect", "of": {"defect": "interstitial As"}, "method": {"name": "r²SCAN supercell at one k-point, searched from several starting structures in PBEsol, corrected for its size, and set against HSE06's band edges", "program": "VASP 6.6.1, with our DFT code for the band edges and the permittivity, and pydefect 0.10.1 for the correction", "known_error": "This sort of defect wasn't checked systematically, but donors' levels deeper than 0.1 eV were 0.4 eV from measured ones on average, and anion vacancies' 0.6 eV; formation energies were 0.5 eV off for Schottky and Frenkel pairs, nearly all in halides, and a like calculation of neutral oxygen vacancies was 0.8 eV off; those tests had no host whose gap r²SCAN closes."}, "notes": ["Charges from +3 to +1 were calculated, in a supercell of 48 atoms whose images lie 9.8 Å apart. There, at one mean-value k-point, away from Γ, VASP relaxed eleven defect structures with PBEsol, and then, with r²SCAN, the best at each charge that the defect held. A relaxation stops, often at its first step in the second functional, once it is predicted to gain under 4 meV more in the first or 8 meV in the second, and that gain is counted. One that runs out of steps may have up to 50 meV left. The size correction (after Kumagai and Oba) uses a static permittivity of 15.9 to 16.4 by axis, from our DFT code's perturbation theory with r²SCAN. That functional gives this crystal next to no gap, so the permittivity is a rough one, from a coarse k-mesh that avoids the points of high symmetry.", "The remaining notes are on the crystal's structure and ground state.", "r²SCAN puts Cu's and Ag's filled d levels too high, so such a compound's gap is typically 0.6 to 1.1 eV too narrow, and can close."], "caution": "Some of these results are doubtful; see the notes after them.", "values": {"host_band_gap_eV": 0.73, "stable_charges": [1, 0], "further_charges_may_be_stable": true, "transition_levels": [{"charges": "+1/0", "above_valence_band_eV": null, "below_conduction_band_eV": null}], "formation_energy_with_fermi_level_at_valence_band_top_eV": {"+1": 2.67, "0": null}, "formation_energy_with_fermi_level_in_mid_gap_eV": 3.03, "growth_for_these_energies": {"favours_the_defect": "most", "chemical_potentials_from_elements_at_0_K_eV": {"As": -0.7}, "in_equilibrium_with": ["the phases into which the crystal would decompose, in its place", "solid Cu₉As₄S₁₂ (structure by analogy)"]}}, "structure": {"cell": {"a": 5.259, "c": 10.481}, "sites": [["Cu", "2a", 0, 0, 0], ["Cu", "4d", 0, 0.5, 0.25], ["As", "2b", 0, 0, 0.5], ["S", "8i", 0.2531, 0.2531, 0.1258]], "relaxed_in": "r²SCAN", "starting_structure": "a calculated one from the Materials Cloud three-dimensional crystals database, as copied in the data set Massive Atomic Diversity"}, "ground_state": {"method": "r²SCAN", "program": "our DFT code", "energy_above_hull_meV_per_atom": 22, "magnetic_order": "none"}, "notes_on_the_results": {"notes": ["Aligned by the mean electrostatic potential, HSE06's valence-band top lies 0.61 eV below r²SCAN's, and its conduction-band bottom 0.10 eV above r²SCAN's, whose gap is 0.01 eV with the supercell's settings. Since its bands meet or nearly do, r²SCAN's edges needn't be the same states as HSE06's, so whatever rests on them is rough. Unless it is said below, a deep level stays put while those edges move, so its depth changes by that edge's shift.", "The level (+1/0) isn't settled: at a charge of 0, not every starting structure settled in the search for a distortion that traps its electron. It isn't known whether the defect can turn negative.", "At a charge of +1, it has 1 S at 2.10 Å, 2 Cu at 2.41 to 2.49 Å and 1 As at 2.50 Å, and one S atom has moved 1.6 Å away from it.", "These energies put the crystal 22 meV per atom above its competing phases of other formulas, which is within the functional's error, so it is taken as level with them, which narrows the chemical potentials' range or fixes them. From its element at 0 K, whatever else that would form, it costs 0.70 eV less.", "These further numbers aren't settled. With a calculated band mass of 0.42 free-electron masses, a hydrogen-like model would bind the electron at a charge of 0 by roughly 0.022 eV.", "These numbers aren't settled, and are only for information. With the Fermi level at the valence-band top, the formation energy came out at 3.37 eV or less at a charge of 0. A bound isn't a run's energy, but that of the next charge with a weakly bound carrier added.", "Only its likeliest places were calculated, so a lower one may have been missed. With so narrow a gap in r²SCAN the bands are far from parabolic, so the band mass is rough, and so is a shallow level's depth. Only the nearest neighbours are listed, so longer bonds may be left out."]}, "run_times": {"this_property": ["Our DFT code, r²SCAN single point, 2 runs (8 atoms): 7 s (75 k-points) and 11 s (245 k-points) on 4 vCPUs (AMD EPYC).", "Our DFT code, r²SCAN single point with band energies, 3 runs (8 atoms, 147 k-points): from 12 s (bands at 4 k-points) to 22 s (bands at 90 k-points) on 4 vCPUs (AMD EPYC), summing to 47 s.", "Our DFT code, r²SCAN single point with band energies (8 atoms, 147 k-points, bands at 463 k-points): 17 s on 16 vCPUs (AMD EPYC).", "Our DFT code, HSE06 single point with band energies, 2 runs (8 atoms, 5×5×5 k-mesh): 54 s (bands at 3 k-points) and 58 s (bands at 4 k-points) on 16 vCPUs (AMD EPYC).", "Our DFT code, HSE06 single point (8 atoms, 5×5×5 k-mesh): 28 s on 16 vCPUs (AMD EPYC).", "Our DFT code, r²SCAN DFPT permittivity and Born charges with their ground state (8 atoms, 75 k-points): 3.4 min on 4 vCPUs (AMD EPYC).", "Our DFT code, r²SCAN DFPT Γ-point phonons with their ground state (8 atoms, 75 k-points): 24 min on 4 vCPUs (AMD EPYC).", "pydefect, finite-size charge corrections, 12 runs: 2 to 3 s each on 4 vCPUs, summing to 32 s.", "Its runs, timed or not, include those on the perfect crystal, and any on an element, but not those behind its hull of competing phases."]}}